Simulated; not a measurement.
{"formula": "Ti5FeSb2", "space_group": "I4/mcm", "property": "surface energy and work function", "of": {"face": "(1 0 0)", "termination": "Ti, with Sb at 0.45 Å beneath it as cut"}, "method": {"name": "r²SCAN on a slab", "program": "dft", "known_error": "In our r²SCAN tests on four faces of Fe and Ni, work functions were 0.25 to 1.0 eV too low, and Fe's mean surface energy matched measurement; other magnets' are untested."}, "notes": ["The slab was started in the crystal's magnetic order, and no other was tried at the face.", "The surface stress is rough: in our test on one face of a metal, it went from 0.8 to 1.9 N/m with the mesh and the thickness.", "The moments are sizes, for each element's outermost atoms, however deep those lie. Each is within a sphere whose radius is about 0.4 of its atom's shortest bond, so a change in that bond at the face changes the value by that alone.", "The cut breaks 30.0 Ti–Sb (2.79 to 3.04 Å) and 22.5 Ti–Ti (3.26 to 3.41 Å) bonds per nm², for the two new faces together.", "The slab is bare and stoichiometric. A learned potential (PET-OMat) chose its cut and starting positions, from which r²SCAN relaxed it. A reconstruction may have been missed, and no other thickness was tried.", "The values leave out spin–orbit coupling.", "The remaining notes are on the crystal's structure and ground state.", "r²SCAN puts the magnetic metals Cr, Fe and Co too low in energy beside many of their compounds, so one that has been made can seem unstable, most of all where that element is among its competing phases.", "r²SCAN can give a metal moments that are too large, or that the real one lacks, and can choose the wrong order."], "caution": "The crystal's structure or ground state is in some doubt; see the notes after the results.", "values": {"surface_energy_J_per_m2": 1.22, "work_function_eV": 4.02, "tensile_surface_stress_averaged_over_directions_N_per_m": 0.7, "outer_atoms_move_out_from_slab_middle_A": {"Ti": -0.36}, "moment_within_spheres_of_topmost_atoms_μB": {"Fe": 1.14}, "their_moment_within_spheres_in_the_crystal_μB": {"Fe": 2.29}}, "structure": {"cell": {"a": 10.438, "c": 5.104}, "sites": [["Ti", "4b", 0, 0.5, 0.25], ["Ti", "16k", 0.0725, 0.2064, 0], ["Fe", "4a", 0, 0, 0.25], ["Sb", "8h", 0.1636, 0.6636, 0]], "relaxed_in": "r²SCAN", "starting_structure": "a calculated one from the Materials Project", "slab": {"atoms": 32, "thickness_A": 10.4, "surface_cell": {"a": 5.1, "b": 10.44, "gamma": 90.0}}}, "ground_state": {"method": "r²SCAN", "program": "dft", "energy_above_hull_meV_per_atom": 31, "magnetic_order": "ferromagnetic", "kind_of_order_is_decided_in_this_method": false}, "notes_on_the_results": {"notes": ["The remaining notes are on the crystal's structure and ground state.", "The magnetic order is undecided, since the lowest states are too close to rank with confidence."]}, "run_times": {"this_property": ["The learned potential PET-OMat, first guess at the structure, which DFT may not use (16 atoms): 9 s on 4 vCPUs (AMD EPYC).", "The learned potential PET-OMat, screening and relaxations of candidate slabs, 3 runs (at most 96 atoms): from 82 s (1 face) to 3.5 min (12 faces) on 16 vCPUs, summing to 6.4 min.", "r²SCAN relaxation in a fixed cell (32 atoms, 32 k-points, spin-polarised, cell with vacuum, 6 steps): 7 s on one H100 GPU.", "r²SCAN single point (32 atoms, 66 k-points, spin-polarised, cell with vacuum): 1.7 min on 16 vCPUs (AMD EPYC).", "r²SCAN single point, 2 runs (16 atoms, spin-polarised): 7 s (1,089 k-points) and 8 s (858 k-points) on one H100 GPU.", "r²SCAN relaxation in a fixed cell, 2 runs (spin-polarised, cell with vacuum): 4.4 min (32 atoms, 64 k-points, 6 steps) and 4.6 min (48 atoms, 25 k-points, 7 steps) on 16 vCPUs (AMD EPYC).", "r²SCAN single point, 3 runs (spin-polarised): from 89 s (16 atoms, 735 k-points) to 3.7 min (48 atoms, 49 k-points, cell with vacuum) on 16 vCPUs (AMD EPYC), summing to 8.2 min.", "Together these used 6.7 vCPU-hours and 23 s of an H100.", "These runs were for 3 cuts of its faces together."]}}